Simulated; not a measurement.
{"formula": "CmFePO", "space_group": "P4/nmm", "property": "Bader charges", "method": {"name": "r²SCAN, with Bader's analysis of the density", "program": "our DFT code", "known_error": "In our tests on over 100 crystals, our DFT code's and VASP's mean charges of an element differed by 0.01 e in the median, and by about 0.3 e at most, in perchlorates, where our DFT code's match a calculation with all the electrons."}, "notes": ["A Bader charge is not an oxidation state: in a salt it's usually smaller, and in an alloy it also counts how the atoms share the space.", "Our own script averages the atoms' charges, and gives any maximum of the density on a bond between two like atoms of a non-metal or metalloid to those atoms.", "Electrons between the atoms, as in an electride, count as an atom's unless the density has a maximum there.", "The values leave out spin–orbit coupling.", "The remaining notes are on the crystal's structure and ground state.", "Nearly all the compounds of Cm from which the hull is built are copies of like elements' compounds, so a missing competing phase is likelier than usual.", "In square sheets of Fe in tetrahedra, r²SCAN gives moments that are too large, and often a gap. Real crystals with such sheets are mostly metals, with smaller moments or, as in FeSe and LiFeAs, no magnetic order.", "r²SCAN can give a metal moments that are too large, or that the real one lacks, and can choose the wrong order."], "caution": "The crystal's structure or ground state is in some doubt; see the notes after the results.", "structure": {"origin_choice": 2, "cell": {"a": 3.892, "c": 8.359}, "sites": [["Cm", "2c", 0.25, 0.25, 0.3536], ["Fe", "2a", 0.75, 0.25, 0], ["P", "2c", 0.25, 0.25, 0.8522], ["O", "2b", 0.75, 0.25, 0.5]], "relaxed_in": "r²SCAN", "starting_structure": "a guess, made by putting other elements into another crystal's structure, with its cell estimated from like compounds, by learned potentials and a fit to DFT's volumes"}, "values": {"mean_charges_e": {"Cm": 1.97, "Fe": 0.51, "P": -1.16, "O": -1.31}, "mean_basin_volumes_Å3": {"Cm": 17.7, "Fe": 11.8, "P": 21.9, "O": 11.9}}, "ground_state": {"method": "r²SCAN", "program": "our DFT code", "energy_above_hull_meV_per_atom": 0, "magnetic_order": "antiferromagnetic", "kind_of_order_is_decided_in_this_method": false}, "notes_on_the_results": {"notes": ["The remaining notes are on the crystal's structure and ground state.", "In its magnetic order, a distortion strains the crystal by up to 1.0% and shifts atoms by up to 0.01 Å, which is averaged out in the structure that is given.", "Its orders lie further apart than couplings of spins could put them, mostly by their fillings of the 5f orbitals, so the order is in doubt."]}, "run_times": {"this_property": ["Our DFT code, r²SCAN single point with Bader charges (16 atoms, 150 k-points, spin-polarised): 43 s on 16 vCPUs (Intel Xeon)."]}}